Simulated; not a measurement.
{"formula": "Li3NpTi2Se6", "space_group": "C2/m", "property": "orbital make-up of the electronic states", "method": {"name": "r²SCAN, with Löwdin's projections of the states", "program": "our DFT code", "known_error": "In our tests on 61 crystals, our DFT code and VASP agreed within 0.05 eV on a centre and 1 point on a share nine times in ten, but another choice of orbitals often changes a share by 10 to 60% of itself, and typically moves a centre by 0.1 eV, or by 0.3 for an early metal's d and 0.7 for a metal's p."}, "notes": ["Our DFT code projects the states on free atoms' orbitals, made orthogonal by Löwdin's method, and our own script averages over energy, so counts and shares are approximate.", "A shell's centre is the mean energy of the middle 80% of its filled states, over all its element's atoms, and its marks are the means around their 10% and 90% points. Its count includes its share of the bonds, so a formally empty shell has one too.", "Energies are from the Fermi level, and states are counted down to −12 eV, or −17 for Np 6d, Ti 3d and Se 4p. A shell may have gaps between its marks, so its centre is a mean and needn't be a level. Weight in a distant band can pull a mark far out, and the centre too.", "In reality the 5f states of Np are much changed by spin–orbit coupling and by correlation, which are left out, so their figures are only a rough guide.", "Densities of states are of both spins, and are converged to about 5%, except beside narrow peaks and in dips. Those at the Fermi level are averaged over about 0.1 eV, so beside a steep edge they take in its tail.", "The rest of the states lies in shells that aren't named, such as most elements' outer s, or in no orbital, as between the atoms. Most metals' empty p shells aren't projected on, so their neighbours' counts and shares take in part of that weight.", "The d shell of Np is wide enough to take in part of the neighbours' states, so its weight in the filled states and at the Fermi level can be too high.", "These states are calculated without spin–orbit coupling, which would split Se 4p.", "The remaining notes are on the crystal's structure and ground state.", "A partly filled 5f shell has several states in r²SCAN, and a calculation can end in one that is up to 0.1 eV per atom above the lowest, with another gap and another ranking of the magnetic orders.", "The ground state's moments on neptunium are the spins alone, without the orbital moments that spin–orbit coupling brings. The real moments on neptunium, and their order, may be quite different, or they may vanish.", "r²SCAN puts the filled 5f levels of neptunium too high and the empty ones too low, which can close a gap, and then makes its magnetic order unreliable.", "r²SCAN can give a metal moments that are too large, or that the real one lacks, and can choose the wrong order."], "caution": "The crystal's structure or ground state is in some doubt; see the notes after the results.", "structure": {"cell": {"a": 6.729, "b": 11.617, "c": 6.802, "beta": 108.89}, "sites": [["Li", "2a", 0, 0, 0], ["Li", "4g", 0, 0.3353, 0], ["Np", "2d", 0, 0.5, 0.5], ["Ti", "4h", 0, 0.1676, 0.5], ["Se", "4i", 0.223, 0, 0.7425], ["Se", "8j", 0.2352, 0.1781, 0.2582]], "relaxed_in": "r²SCAN", "starting_structure": "a calculated one from the Alexandria database"}, "values": {"filled_shells": {"Np 6d": {"electrons_per_atom": 2.2, "centre_eV": null, "lower_mark_eV": null, "upper_mark_eV": -2.1}, "Np 5f": {"electrons_per_atom": 4.2, "centre_eV": -0.77, "lower_mark_eV": -2.3, "upper_mark_eV": -0.4}, "Ti 3d": {"electrons_per_atom": 2.6, "centre_eV": -2.24, "lower_mark_eV": -5.8, "upper_mark_eV": -0.1}, "Se 4p": {"electrons_per_atom": 4.8, "centre_eV": -3.28, "lower_mark_eV": -4.8, "upper_mark_eV": -1.9}}, "states_at_the_fermi_level_per_eV_per_atom": null, "mean_states_per_eV_per_atom_in_ranges_from_the_fermi_level": {"−1.5 to 0 eV": 0.35, "−0.3 to 0 eV": 0.48, "0 to 0.3 eV": 0.13, "0 to 1.5 eV": 0.51}, "shares_at_the_fermi_level_percent": {"Ti 3d": 74, "Se 4p": 12, "Np 5f": 10, "Np 6d": 2, "the rest": 2}, "states_at_the_fermi_level_per_eV_per_atom_of_its_element": null}, "ground_state": {"method": "r²SCAN", "program": "our DFT code", "energy_above_hull_meV_per_atom": 39, "magnetic_order": "ferromagnetic", "kind_of_order_is_decided_in_this_method": false}, "notes_on_the_results": {"notes": ["Part of Np 6d lies far down, among the s bands, which pull its lower mark down to −13.4 eV, and can pull its centre too, which comes out at −4.92 eV, so neither is given as a value.", "No value is given for the states at the Fermi level, since the states vary too steeply with energy there for an average to describe them.", "Within 1.5 eV of the Fermi level the density of states, per eV and atom and averaged over about 0.1 eV, is highest (1.24) at the upper end of that range. Unaveraged, it is under 0.002, as in a gap or a very light band, from about −1.21 to −0.86 eV.", "The remaining notes are on the crystal's structure and ground state.", "The magnetic order is undecided, since an order that lay near or below parallel spins in rougher runs has no final run on this structure.", "The ground state's bands, in r²SCAN, touch or overlap only slightly, and that functional can close a real gap."]}, "run_times": {"this_property": ["Our DFT code, r²SCAN single point with density of states (24 atoms, 96 k-points, 640-point k-mesh for the density of states, spin-polarised): 22 min on 16 vCPUs (Intel Xeon)."]}}